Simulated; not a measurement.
{"formula": "Sn4Se3S", "space_group": "Pm", "property": "dielectric response", "method": {"name": "r²SCAN perturbation theory for the field, and r²SCAN+rVV10 finite displacements for the vibrations, at 0 K", "program": "dft", "known_error": "In our tests against measurements, in r²SCAN, electronic permittivities of main-group and closed-shell compounds were typically 4% too high (65 crystals), and static ones from 20 to 40 were 16% off (20, mostly measured at room temperature)."}, "notes": ["In our tests on crystals that have gaps under 1.5 eV and no Pb or Bi, the electronic permittivity was up to 40% off.", "The indices and the reflectance, at normal incidence, hold well below the gap and above the vibrations, and the polarisability is by Clausius and Mossotti's relation. A single permittivity is a mean over directions, and the single index and the reflectance follow from the mean electronic permittivity. The principal indices are listed lowest first, and the birefringence is their spread.", "Tensors have x along a and y in the plane of a and b, and a Born tensor is that of the atom at its site's listed position, with a row for each direction of the field. An element's sites are numbered in the structure's order.", "The listed frequencies are harmonic, at Γ and transverse, with each degenerate set given once. Stability away from Γ wasn't calculated.", "The static permittivity is for a cell that keeps its shape, so it leaves out any part from a piezoelectric strain.", "The values leave out spin–orbit coupling."], "caution": "Some of these results are doubtful; see the notes after them.", "values": {"static_permittivity": 30.1, "electronic_permittivity": 14.4, "ionic_permittivity": 15.7, "refractive_index": 3.8, "principal_refractive_indices": [3.684, 3.772, 3.942], "birefringence": 0.258, "reflectance_below_the_gap": 0.34, "electronic_polarisability_Å3_per_formula_unit": 41.5, "static_permittivity_tensor": [[25.5, 0, -0.1], [0, 35.7, 0], [-0.1, 0, 29.1]], "electronic_permittivity_tensor": [[13.6, 0, -0.1], [0, 15.5, 0], [-0.1, 0, 14.2]], "born_charges_e": [{"site": "Sn1", "mean": 3.47, "tensor": [[2.59, 0, -0.94], [0, 3.67, 0], [-0.07, 0, 4.15]]}, {"site": "Sn2", "mean": 3.58, "tensor": [[3.28, 0, 0.69], [0, 3.88, 0], [-0.03, 0, 3.59]]}, {"site": "Sn3", "mean": 3.59, "tensor": [[3.48, 0, 0.64], [0, 3.84, 0], [-0.16, 0, 3.46]]}, {"site": "Sn4", "mean": 3.48, "tensor": [[3.33, 0, -0.61], [0, 3.88, 0], [0.18, 0, 3.23]]}, {"site": "Se1", "mean": -3.56, "tensor": [[-3.26, 0, -0.62], [0, -3.85, 0], [-0.57, 0, -3.56]]}, {"site": "Se2", "mean": -3.61, "tensor": [[-3.35, 0, 0.79], [0, -3.7, 0], [0.74, 0, -3.77]]}, {"site": "Se3", "mean": -3.46, "tensor": [[-3.25, 0, 0.68], [0, -3.82, 0], [0.72, 0, -3.31]]}, {"site": "S", "mean": -3.51, "tensor": [[-2.82, 0, -0.62], [0, -3.91, 0], [-0.81, 0, -3.79]]}], "infrared_active_frequencies_cm-1": [36, 38, 54, 55, 62, 63, 73, 82, 86, 122, 130, 135, 141, 147, 150, 153, 160, 175, 187, 214, 253], "permittivity_that_each_adds": [0.17, 0.0, 0.0, 0.01, 0.07, 0.28, 0.19, 0.32, 0.63, 5.56, 0.17, 3.49, 0.07, 1.25, 1.28, 0.07, 0.03, 0.48, 0.83, 0.23, 0.52], "other_optical_frequencies_cm-1": [], "highest_polar_longitudinal_frequency_cm-1": 272}, "structure": {"cell": {"a": 4.559, "b": 4.079, "c": 11.425, "beta": 90.15}, "sites": [["Sn", "1a", 0, 0, 0], ["Sn", "1a", 0.2405, 0, 0.502], ["Sn", "1b", 0.4662, 0.5, 0.2595], ["Sn", "1b", 0.7451, 0.5, 0.7711], ["Se", "1a", 0.3438, 0, 0.7416], ["Se", "1a", 0.8715, 0, 0.2362], ["Se", "1b", 0.8398, 0.5, 0.5332], ["S", "1b", 0.3674, 0.5, 0.0335]], "relaxed_in": "r²SCAN+rVV10", "starting_structure": "a calculated one from the Open Quantum Materials Database"}, "ground_state": {"method": "r²SCAN+rVV10", "program": "dft", "energy_above_hull_meV_per_atom": 3, "magnetic_order": "none"}, "notes_on_the_results": {"notes": ["Light that passes straight through the layers has indices of 3.685 and 3.942, which differ by 0.257. The least direct gap is only 1.16 eV in r²SCAN+rVV10, whose gaps are usually too narrow, so the electronic permittivity and the figures that grow with it may be too large. In our tests r²SCAN's ε∞ was 7% above measurement in GaAs, but 29% in Cu₂O, whose band edge has d states.", "For a field straight across the layers the static permittivity is 29.1. Of the 15.7 that the ions add to the mean permittivity, 5.56 comes from the vibration at 122 cm⁻¹ (kinetic energy 60% Se and 39% Sn), 3.49 from that at 135 cm⁻¹ (61% Se and 38% Sn) and 1.28 from that at 150 cm⁻¹ (78% Se and 22% Sn). The lowest vibration that adds 0.1 or more is at 36 cm⁻¹ (73% Sn and 23% Se), and adds 0.17. The polar vibrations' mean frequency, weighted by what each adds and taken over inverse squares, is 117 cm⁻¹.", "The lowest optical vibration's kinetic energy is 73% Sn and 23% Se, and the highest one's 79% S and 16% Sn.", "The remaining notes are on the crystal's structure and ground state.", "At its size, the gap in r²SCAN+rVV10 is typically 20 to 40% too narrow, by our tests, and can be under half the real one."]}, "run_times": {"this_property": ["r²SCAN+rVV10 finite-difference Γ-point phonons with their ground state (8 atoms, 100 k-points): 2.0 min on 16 vCPUs (Intel Xeon).", "r²SCAN DFPT permittivity and Born charges with their ground state (8 atoms, 100 k-points, 440-point k-mesh for the density and further k-points of its own for the field's response): 2.4 min on 16 vCPUs (AMD EPYC).", "Together these used 71 vCPU-minutes."]}}